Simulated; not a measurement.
{"formula": "WMnPt4", "space_group": "P4/mmm", "property": "plasma frequency and Fermi velocity", "method": {"name": "r²SCAN", "program": "The DFT code and BoltzTraP2 26.3.1", "known_error": "In our tests on 28 metals, its plasma frequencies missed the measured ones by 13% in the median and were mostly too high, most of all in the magnets Fe and FeSn, at 1.7 and 2.6 times the measured."}, "notes": ["BoltzTraP2 interpolated the bands from 760 irreducible k-points. The sums over the Fermi surface are at 300 K, without spin–orbit coupling. The plasma frequency is Drude's, unscreened. All electrons are taken to have one mean free path λ, which isn't calculated. Correlations that make electrons heavier are left out.", "These are the figures of the magnetic order that is given, and can change much with that order.", "The remaining notes are on the crystal's structure and ground state.", "r²SCAN can give a metal moments that are too large, or that the real one lacks, and can choose the wrong order."], "values": {"plasma_frequency_eV": 5.11, "rms_fermi_velocity_1e5_m_per_s": 5.37, "resistivity_times_mean_free_path_1e-16_ohm_m2": 11.1, "lowest_plasma_frequency_eV": 2.94, "highest_plasma_frequency_eV": 5.9, "resistivity_times_mean_free_path_along_best_axis_1e-16_ohm_m2": 8.64, "resistivity_times_mean_free_path_along_worst_axis_1e-16_ohm_m2": 25.2}, "structure": {"cell": {"a": 2.776, "c": 11.736}, "sites": [["W", "1a", 0, 0, 0], ["Mn", "1d", 0.5, 0.5, 0.5], ["Pt", "2g", 0, 0, 0.3429], ["Pt", "2h", 0.5, 0.5, 0.1623]], "relaxed_in": "r²SCAN", "starting_structure": "a calculated one from the Alexandria database"}, "ground_state": {"method": "r²SCAN", "program": "dft", "energy_above_hull_meV_per_atom": 43, "magnetic_order": "antiferromagnetic"}, "notes_on_the_results": {"notes": ["The plasma frequency is 5.90 eV in the ab plane and 2.94 along c, with a root mean square of 5.11. On their own k-mesh, these sums have 0.52 states per eV and atom at the Fermi level.", "The resistivity times λ is 8.64 × 10⁻¹⁶ Ω m² in the ab plane and 25.2 along c, with a harmonic mean of 11.1."]}, "run_times": {"this_property": ["r²SCAN single point with band energies, 8 runs (12 atoms, 648 k-points, spin-polarised): from 25 s to 58 s (both of those: bands at 320 k-points) on 16 vCPUs, summing to 5.8 min.", "BoltzTraP2, band interpolation and Boltzmann transport, 4 runs (12 atoms, 16 bands): from 7 s (56 irreducible k-points) to 15 s (760 irreducible k-points) on 4 vCPUs (AMD EPYC), summing to 39 s.", "Together these used 95 vCPU-minutes."]}}